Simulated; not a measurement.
{"formula": "GeS", "space_group": "P4/nmm", "property": "electric field gradients and quadrupole couplings", "method": {"name": "r²SCAN+rVV10", "program": "dft", "known_error": "In our tests on 74 crystals, 83 quadrupole couplings of various elements lay typically 10% from the measured ones, and within 25% four times in five, though small ones can be far off."}, "notes": ["The gradients are for atoms at rest. Vzz is the tensor's principal value of largest size. A coupling is the size of eQVzz/h, for the isotope's tabulated quadrupole moment Q (Stone, IAEA, INDC(NDS)-0833, 2021)."], "caution": "The crystal's structure or ground state is in some doubt; see the notes after the results.", "structure": {"origin_choice": 2, "cell": {"a": 3.836, "c": 5.617}, "sites": [["Ge", "2c", 0.25, 0.25, 0.2139], ["S", "2c", 0.25, 0.25, 0.7858]], "relaxed_in": "r²SCAN+rVV10", "starting_structure": "a guess, made by putting other elements into another crystal's structure, and relaxing or resizing it with learned potentials"}, "values": {"sites": {"Ge": {"Vzz_1e21_V_per_m2": -7.06, "asymmetry": 0.0, "isotope": "73Ge", "quadrupole_coupling_size_MHz": 33.5, "highest_NQR_line_MHz": 5.58}, "S": {"Vzz_1e21_V_per_m2": -0.31, "asymmetry": 0.0, "Vzz_axis": "along c (towards a neighbouring Ge)", "isotope": "33S", "quadrupole_coupling_size_MHz": 0.522, "highest_NQR_line_MHz": 0.261}}}, "ground_state": {"method": "r²SCAN+rVV10", "program": "dft", "energy_above_hull_meV_per_atom": 110, "magnetic_order": "none"}, "notes_on_the_results": {"notes": ["By Löwdin's projections, S's p orbital along the axis of Vzz holds 1.48 electrons, and the two across it 1.49 each on average. These counts move charge from anions to cations, so they compare only between sites with like neighbours, and to about 0.03 electron. In our tests an imbalance of under 0.2 electron followed the gradient poorly.", "The remaining notes are on the crystal's structure and ground state.", "Another structure of this formula, a measured one (COD 2107064) in space group Pnma, lies 90 meV per atom below the crystal.", "At its size, the gap in r²SCAN+rVV10 is typically 20 to 40% too narrow, by our tests, and can be under half the real one."]}, "run_times": {"this_property": ["r²SCAN+rVV10 single point with electric field gradients (4 atoms, 490 k-points): 5 s on 4 vCPUs (AMD EPYC).", "r²SCAN+rVV10 single point (4 atoms, 490 k-points): 7 s on 4 vCPUs (AMD EPYC).", "Together these used 48 vCPU-seconds."]}}